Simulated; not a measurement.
{"formula": "Zn2PtBr8", "space_group": "C2/m", "property": "spin–orbit splittings at the band edges", "method": {"name": "r²SCAN with spin–orbit coupling", "program": "dft", "known_error": "In our tests on 11 semiconductors with no atom heavier than tellurium, r²SCAN's split-off energies were typically 5% under the measured ones (in Carrier and Wei, arXiv:cond-mat/0403409), while its gaps are usually too narrow, and its spin splittings have had only one test against measurement (Sakano et al., arXiv:1205.3005)."}, "notes": ["The bands, and so the gap, were made self-consistent with spin–orbit coupling, with no atom moved.", "The crystal has an inversion, which with time reversal keeps every level twofold, so no band's spins are split.", "Coordinates of k are in the reciprocal axes of the conventional cell.", "The remaining notes are on the crystal's structure and ground state.", "In our tests on compounds of Rh, Ir, Pd, Pt or Au with oxygen or a halogen, the gap in r²SCAN+rVV10 was typically 30 to 50% narrower than HSE06's, which may itself be too wide.", "With spin–orbit coupling a gap in r²SCAN+rVV10 is usually too narrow, so it needn't be nearer the real one than the gap without."], "values": {"r²SCAN_gap_without_the_coupling_eV": 1.61, "r²SCAN_gap_with_the_coupling_eV": 1.5, "valence_top_at": "Γ", "conduction_bottom_at": "zone-boundary point k = (1, 0, 0)", "valence_spin_splitting_meV": 0, "valence_spin_splitting_coefficient_α_eV_Å": 0, "conduction_spin_splitting_meV": 0, "conduction_spin_splitting_coefficient_α_eV_Å": 0}, "structure": {"cell": {"a": 13.454, "b": 7.391, "c": 6.334, "beta": 91.14}, "sites": [["Zn", "4i", 0.1636, 0, 0.4372], ["Pt", "2a", 0, 0, 0], ["Br", "4i", 0.1636, 0, 0.8217], ["Br", "4i", 0.3326, 0, 0.3703], ["Br", "8j", 0.0682, 0.2355, 0.2453]], "relaxed_in": "r²SCAN+rVV10", "starting_structure": "a calculated one from the Alexandria database"}, "ground_state": {"method": "r²SCAN+rVV10", "program": "dft", "energy_above_hull_meV_per_atom": 30, "magnetic_order": "none"}, "notes_on_the_results": {"notes": ["Without the coupling, neither edge is a threefold level that lies clear of the other bands, so no split-off energy is given."]}, "run_times": {"this_property": ["r²SCAN single point, 2 runs (11 atoms): 11 s (30 k-points) and 22 s (120 k-points) on 4 vCPUs (Intel Xeon).", "r²SCAN single point with band energies (11 atoms, 30 k-points, bands at 78 k-points): 14 s on 16 vCPUs (Intel Xeon).", "r²SCAN single point with band energies, 3 runs (11 atoms, 30 k-points): from 12 s (bands at 15 k-points) to 19 s (bands at 40 k-points) on 4 vCPUs (Intel Xeon), summing to 43 s.", "r²SCAN+SOC single point with band energies (11 atoms, 30 k-points, with a search for the band edges over many further k-points): 21 s on 16 vCPUs (Intel Xeon).", "Together these used 14 vCPU-minutes."]}}